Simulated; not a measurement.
{"material": "amorphous SiO₂/largely crystalline HfO₂ with an oxide layer of Ho, at 3.6×10¹⁴ cations/cm²", "family": "thinner and thicker dipole layers between amorphous silica and largely crystalline hafnia", "design": {"dopant": "Ho", "codopant": null, "share": 50, "cations": 4}, "added_cations_1e14_per_cm2": {"Ho": 3.63}, "method": "Learned potentials made this structure. NEP89 quenched the two films, and PET-MAD relaxed them, and then, with every mass set to 25 u, melted the middle of the stack at 5000 K, held it at 3200 K for 4.5 ps, cooled it to 1400 K in 9 ps and then to 100 K, and relaxed it. r²SCAN in our DFT code at 500 eV (PAW, Γ point, dipole correction) then relaxed it for up to 12 steps, towards 0.12 eV/Å. Atoms tagged 0 stayed where the potentials put them, and those tagged 2 moved as one body. The undoped stacks' and crystalline oxides' values were calculated beforehand in our DFT code, with the same PAW files. A threshold shift is the vacuum step of a blank, which is the same stack with a layer of HfO₂, less this stack's. The learned potential is poor for open 4f shells, so it melted Y in place of Ho, and only the DFT relaxation tells the two apart. There Ho is trivalent, with its 4f electrons held in the core, so their levels are left out of the gap. The blank's layer has as many cations as this one. What HSE06 adds to the blank is taken from a blank with eight. No cell was tested for whether bonds still join the silica to the hafnia.", "check_against_measurements": "At this dose the method failed its check. With La, Al and Y, mean shifts from the blank were 0.165 V off, where predicting no shift gives 0.166, though the three came out in the measured order. From the stack with no layer, which wasn't the check's zero, they were 0.05 V off. The measured values were interpolated or scaled from other doses, and the other elements and quantities are unchecked at this one. No measured shift was compared for Ho.", "limits": "There is no silicon channel, gate metal or fixed charge, and the layer was put at the interface by hand. The potentials have no explicit long-range electrostatics. PET-MAD's energies favour large dipoles more than r²SCAN's do, so it probably exaggerates differences between layers. The slab's free faces can set its gap. The melt's height is fixed by an assumed volume for each oxide, which the added thickness mostly repeats.", "note": "This is one small glass. Its step scatters from glass to glass by 0.6 to 1.2 V, depending on the layer, so only the mean of many is a prediction. A state's shares are as our DFT code divides it among the atoms, and another division would give other shares.", "caution": "Some of these results are doubtful; see the notes after them.", "zero_of_the_shifts": "The blank only adds HfO₂ to HfO₂, which should shift nothing, yet its vacuum step lies 0.21 ± 0.05 V from that of the stack with no layer, for an unknown cause. So the zero of these shifts is unsure by about that much, and those from the blank were mostly more negative than the measured ones. This layer's mean shift is negative from the blank and positive from the stack with no layer, so the calculation doesn't show which way it moves a threshold.", "threshold_shift_of_all_cells_V": {"mean": -0.063, "standard_error": 0.062, "cells": 128, "mean_from_the_stack_with_no_layer": 0.15}, "r2SCAN": {"vacuum_step_hafnia_less_silica_eV": -0.825, "slab_gap_eV": 4.567, "highest_filled_state_shares": {"O": 0.95, "Si": 0.0, "Hf": 0.05, "Ho": 0.0}, "lowest_empty_state_shares": {"O": 0.41, "Si": 0.01, "Hf": 0.56, "Ho": 0.02}, "threshold_shift_V": -0.53, "largest_force_left_eV_per_angstrom": 0.707, "dopants": {"Ho": {"effective_coordination_number": 4.72, "oxygen_bond_angstrom": 2.221, "share_of_its_oxygens_on_Si": 0.59, "share_of_its_oxygens_on_Hf": 0.59}}, "Si_O_Si_bridges": 43, "oxygens_on_one_Si": 10, "O_O_bonds": 0}, "structure_from_the_learned_potentials": {"cell_angstrom": [10.5, 10.5, 28.0], "elements": "O O O O O O Si Si O Si Si O Si Si O O O Si O O O O O Si O Si O O O O O O Si O O Si Si Si O Si O O O O Si O O O Si O O Si Si Si O Si O O O Si O Si O O O Si O O O Si O O O Hf O Hf O O Hf O O O O O Hf Hf O O O O O O Hf O Hf O O O O Hf O O O O O O Hf Hf Hf Hf O O Hf O O O Hf Hf O O O Hf O O O Hf Hf Hf O Hf O O O Hf Hf O O Hf O O O O O Hf O Ho O Ho O Ho O O O Ho", "tags": "0100101101011100000011111000011001011101100101010000111000100011111111112112211222121222121121121111222111121211222221222121222221211211121121111111111111", "positions_angstrom": [[6.141, 8.973, 7.474], [10.429, 2.719, 12.03], [9.391, 1.949, 9.233], [10.166, 5.298, 6.427], [0.765, 7.715, 10.11], [6.963, 2.756, 8.586], [8.327, 3.191, 9.386], [3.711, 8.122, 13.507], [1.742, 6.793, 5.655], [4.435, 8.978, 10.768], [8.683, 5.002, 7.034], [8.958, 0.605, 11.298], [2.622, 2.819, 13.929], [6.63, 8.656, 13.779], [5.403, 3.307, 6.628], [3.148, 7.397, 7.832], [1.824, 9.548, 8.157], [3.17, 6.574, 6.428], [3.683, 3.306, 8.606], [4.172, 9.455, 9.223], [5.042, 10.347, 11.528], [1.448, 2.085, 14.688], [9.021, 6.928, 11.319], [3.594, 3.412, 10.195], [6.757, 7.659, 12.505], [0.199, 6.823, 6.178], [8.494, 9.266, 6.75], [4.538, 7.1, 5.699], [6.724, 8.22, 5.178], [4.449, 2.188, 10.741], [1.924, 4.068, 12.998], [7.877, 6.436, 6.812], [0.592, 8.653, 8.744], [2.047, 3.207, 10.567], [10.077, 9.801, 9.227], [9.046, 0.423, 9.69], [0.157, 6.768, 11.332], [8.934, 2.088, 12.008], [7.638, 0.006, 8.988], [7.616, 6.405, 11.918], [5.044, 8.957, 13.969], [3.407, 5.007, 6.679], [8.854, 4.558, 8.607], [0.437, 5.18, 10.998], [5.357, 8.448, 6.117], [10.409, 4.984, 15.3], [4.016, 9.436, 6.459], [5.742, 2.245, 12.976], [8.147, 7.855, 5.968], [7.968, 3.675, 6.348], [6.979, 1.038, 6.64], [7.304, 10.127, 7.461], [4.71, 1.373, 12.112], [5.292, 5.902, 10.063], [8.501, 1.827, 13.55], [4.506, 4.257, 7.595], [0.11, 7.644, 7.58], [5.345, 5.358, 8.508], [4.206, 4.854, 10.758], [3.329, 9.028, 7.907], [9.567, 7.525, 5.2], [6.842, 2.643, 6.976], [8.097, 3.144, 11.022], [7.525, 9.924, 13.372], [3.373, 8.534, 11.931], [8.265, 0.426, 14.428], [5.034, 7.476, 10.344], [3.349, 2.49, 18.977], [6.732, 5.648, 10.77], [1.017, 3.826, 11.627], [0.716, 6.967, 12.831], [2.492, 8.629, 14.474], [10.363, 3.573, 22.82], [3.351, 9.212, 17.551], [10.399, 7.8, 19.128], [10.361, 10.263, 21.294], [5.112, 9.145, 21.007], [6.846, 5.331, 19.151], [5.239, 6.804, 18.662], [5.111, 6.423, 20.808], [5.112, 3.894, 20.998], [6.86, 3.574, 22.817], [7.073, 2.457, 18.555], [8.611, 9.148, 21.002], [5.132, 1.39, 18.642], [6.862, 5.012, 21.288], [10.364, 6.379, 22.76], [10.359, 1.13, 22.771], [10.027, 2.403, 18.165], [1.611, 9.144, 21.003], [3.422, 7.803, 19.03], [3.277, 5.22, 19.179], [1.611, 7.671, 22.392], [3.257, 0.002, 19.118], [3.41, 3.98, 17.538], [8.612, 3.898, 21.006], [6.864, 4.437, 15.465], [1.578, 0.033, 16.998], [0.041, 5.23, 18.991], [6.679, 9.397, 16.93], [5.119, 1.172, 20.81], [8.612, 6.426, 20.805], [3.359, 8.819, 22.822], [6.713, 10.496, 19.113], [4.934, 0.076, 17.129], [3.281, 1.556, 13.017], [6.642, 4.111, 17.419], [1.612, 2.424, 22.396], [8.71, 6.562, 18.638], [5.111, 7.672, 22.394], [7.239, 0.479, 15.681], [1.887, 5.418, 16.996], [10.364, 5.01, 21.288], [3.362, 6.377, 22.764], [1.616, 6.421, 20.806], [10.36, 8.821, 22.819], [3.362, 10.258, 21.293], [10.401, 9.042, 17.575], [6.861, 6.38, 22.763], [6.862, 8.822, 22.82], [8.613, 1.178, 20.811], [1.568, 1.414, 18.596], [1.614, 3.891, 21.002], [9.371, 7.417, 16.854], [3.363, 3.571, 22.819], [3.363, 5.009, 21.289], [8.611, 7.676, 22.39], [5.113, 2.426, 22.393], [3.364, 1.129, 22.763], [8.574, 1.101, 18.73], [1.608, 1.171, 20.813], [4.973, 8.115, 17.067], [7.161, 8.075, 15.227], [6.862, 10.264, 21.295], [0.126, 4.199, 17.154], [7.073, 7.77, 18.377], [5.021, 5.38, 17.288], [8.612, 2.425, 22.397], [1.678, 8.035, 17.175], [10.479, 0.036, 19.166], [6.866, 1.131, 22.771], [9.732, 10.326, 14.862], [8.62, 9.985, 17.526], [1.712, 6.634, 18.708], [7.689, 5.408, 13.187], [1.306, 0.016, 14.697], [3.638, 3.743, 14.805], [8.466, 6.003, 15.229], [8.595, 4.941, 17.302], [1.791, 6.028, 14.462], [3.859, 6.514, 13.718], [1.709, 2.902, 17.189], [5.051, 2.834, 17.17], [5.645, 4.249, 13.742]]}, "structure_after_r2SCAN": {"cell_angstrom": [10.5, 10.5, 28.0], "elements": "O O O O O O Si Si O Si Si O Si Si O O O Si O O O O O Si O Si O O O O O O Si O O Si Si Si O Si O O O O Si O O O Si O O Si Si Si O Si O O O Si O Si O O O Si O O O Si O O O Hf O Hf O O Hf O O O O O Hf Hf O O O O O O Hf O Hf O O O O Hf O O O O O O Hf Hf Hf Hf O O Hf O O O Hf Hf O O O Hf O O O Hf Hf Hf O Hf O O O Hf Hf O O Hf O O O O O Hf O Ho O Ho O Ho O O O Ho", "tags": "0100101101011100000011111000011001011101100101010000111000100011111111112112211222121222121121121111222111121211222221222121222221211211121121111111111111", "positions_angstrom": [[6.141, 8.973, 7.474], [10.477, 2.88, 11.867], [9.391, 1.949, 9.233], [10.166, 5.298, 6.427], [0.912, 7.782, 10.106], [6.963, 2.756, 8.586], [8.331, 3.193, 9.379], [3.985, 7.854, 13.324], [1.742, 6.793, 5.655], [4.459, 8.885, 10.728], [8.683, 5.002, 7.034], [9.022, 0.628, 11.292], [2.76, 2.511, 13.758], [7.064, 8.551, 13.416], [5.403, 3.307, 6.628], [3.148, 7.397, 7.832], [1.824, 9.548, 8.157], [3.17, 6.574, 6.428], [3.683, 3.306, 8.606], [4.172, 9.455, 9.223], [5.215, 10.155, 11.467], [1.553, 1.794, 14.484], [9.371, 6.462, 11.147], [3.762, 3.235, 10.185], [7.461, 7.938, 11.972], [0.199, 6.823, 6.178], [8.494, 9.266, 6.75], [4.538, 7.1, 5.699], [6.724, 8.22, 5.178], [4.554, 1.907, 10.556], [2.194, 3.831, 12.939], [7.877, 6.436, 6.812], [0.592, 8.653, 8.744], [2.226, 3.001, 10.579], [10.077, 9.801, 9.227], [9.049, 0.425, 9.685], [0.466, 6.76, 11.327], [9.038, 2.136, 11.958], [7.638, 0.006, 8.988], [7.837, 6.402, 11.604], [5.463, 8.441, 13.513], [3.407, 5.007, 6.679], [8.854, 4.558, 8.607], [1.118, 5.283, 11.008], [5.357, 8.448, 6.117], [10.64, 4.53, 14.681], [4.016, 9.436, 6.459], [5.81, 2.15, 12.778], [8.147, 7.855, 5.968], [7.968, 3.675, 6.348], [6.979, 1.038, 6.64], [7.304, 10.127, 7.461], [4.845, 1.178, 11.974], [5.392, 5.82, 10.052], [8.74, 1.871, 13.516], [4.506, 4.257, 7.595], [0.11, 7.644, 7.58], [5.345, 5.358, 8.508], [4.526, 4.601, 10.828], [3.329, 9.028, 7.907], [9.567, 7.525, 5.2], [6.842, 2.643, 6.976], [8.107, 3.155, 11.011], [7.494, 10.103, 13.525], [3.36, 8.5, 11.902], [8.579, 0.463, 14.392], [4.984, 7.35, 10.403], [3.767, 1.793, 18.397], [6.961, 5.773, 10.4], [1.262, 3.779, 11.579], [0.847, 7.131, 12.854], [3.12, 8.566, 14.525], [10.686, 2.871, 22.148], [3.667, 8.527, 16.676], [10.772, 7.144, 18.509], [10.684, 9.562, 20.622], [5.435, 8.443, 20.335], [7.142, 4.62, 18.493], [5.457, 6.036, 18.004], [5.434, 5.721, 20.136], [5.435, 3.192, 20.326], [7.183, 2.872, 22.145], [7.274, 1.808, 18.195], [8.934, 8.447, 20.33], [5.47, 0.7, 17.989], [7.185, 4.31, 20.616], [10.687, 5.678, 22.088], [10.682, 0.428, 22.099], [10.09, 1.83, 17.286], [1.934, 8.442, 20.331], [3.658, 7.139, 18.218], [3.658, 4.594, 18.516], [1.934, 6.969, 21.719], [3.567, -0.714, 18.38], [3.755, 3.265, 16.92], [8.936, 3.196, 20.333], [7.211, 3.897, 14.896], [1.843, -0.619, 16.374], [0.33, 4.542, 18.339], [6.968, 8.613, 16.549], [5.442, 0.47, 20.138], [8.935, 5.724, 20.133], [3.682, 8.118, 22.15], [7.003, 9.757, 18.435], [5.286, -0.659, 16.432], [3.375, 1.226, 12.847], [7.015, 3.341, 16.827], [1.935, 1.722, 21.724], [9.039, 5.879, 18.024], [5.434, 6.971, 21.722], [7.955, 0.718, 15.887], [2.169, 4.71, 16.386], [10.687, 4.308, 20.616], [3.685, 5.675, 22.091], [1.939, 5.719, 20.133], [10.683, 8.119, 22.146], [3.685, 9.556, 20.621], [10.743, 8.412, 16.986], [7.184, 5.678, 22.09], [7.185, 8.12, 22.148], [8.936, 0.476, 20.138], [2.005, 0.652, 18.046], [1.937, 3.189, 20.329], [9.681, 6.762, 16.278], [3.686, 2.869, 22.146], [3.686, 4.308, 20.616], [8.934, 6.974, 21.718], [5.436, 1.724, 21.72], [3.687, 0.427, 22.091], [8.812, 0.482, 17.882], [1.931, 0.469, 20.141], [5.296, 7.343, 16.375], [7.637, 7.778, 14.728], [7.185, 9.562, 20.623], [0.376, 3.492, 16.46], [7.314, 7.042, 17.826], [5.372, 4.639, 16.603], [8.935, 1.724, 21.725], [1.886, 7.247, 16.351], [10.77, -0.554, 18.484], [7.189, 0.429, 22.098], [10.0, 10.161, 14.43], [8.919, 9.156, 16.926], [2.0, 5.943, 18.049], [7.488, 5.486, 12.878], [1.552, -0.296, 14.153], [3.852, 3.258, 14.667], [8.722, 5.503, 14.73], [8.907, 4.314, 16.688], [1.874, 5.881, 14.432], [3.906, 6.246, 13.491], [1.972, 2.269, 16.873], [5.403, 2.109, 16.525], [5.668, 4.137, 13.542]]}, "notes_on_the_results": {"known_limit": "Where our DFT code holds a lanthanide's 4f shell in the core, it uses pslibrary's PAW files with an added f projector. That projector was set by agreement with VASP, so a repeat in VASP isn't wholly independent. "}, "run_times": ["melt and quench of 2 cells with the learned potential PET-MAD, 64 runs (154 atoms): 1,901 to 5,498 s each on 4 vCPUs (AMD EPYC, Intel Xeon).", "r²SCAN relaxation in our DFT code, 128 runs (154 atoms): 103 to 530 s each on 16 vCPUs (AMD EPYC, Intel Xeon).", "HSE06 single point in our DFT code, 4 runs (154 atoms): 610 to 1,066 s each on 16 vCPUs (AMD EPYC, Intel Xeon)."]}